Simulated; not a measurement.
{"formula": "AlTi2O5", "space_group": "Cmcm", "property": "electric field gradients and quadrupole couplings", "method": {"name": "r²SCAN+U (U = 1.4 eV on Ti)", "program": "dft", "known_error": "In our tests on 74 crystals, none a known magnet or with a U, 83 quadrupole couplings lay typically 10% from the measured ones, but small ones can be far off, and in four salts with nearly degenerate d orbitals Fe's Mössbauer splittings were mostly 1.6 to 3 times too large."}, "notes": ["The gradients are for atoms at rest. Vzz is the tensor's principal value of largest size. A coupling is the size of eQVzz/h, for the isotope's tabulated quadrupole moment Q (Stone, IAEA, INDC(NDS)-0833, 2021). A site's number counts its element's sites in the structure's order.", "The gradients are those of the magnetic state, whose order, uneven filling of the orbitals or slight distortion can give a site a gradient or an asymmetry that the structure's symmetry forbids. Where it makes a site's atoms differ, the largest is given. An NQR line leaves out the hyperfine field of that order, which would split it.", "The remaining notes are on the crystal's structure and ground state.", "r²SCAN+U can choose the wrong magnetic order, or give one to a crystal that really has none.", "A U can give moments to a compound with one d electron that really has none, as it does the metal SrVO₃, and VO₂, whose ions really pair."], "caution": "The crystal's structure or ground state is in some doubt; see the notes after the results.", "structure": {"cell": {"a": 3.714, "b": 9.852, "c": 9.541}, "sites": [["Al", "4c", 0, 0.1889, 0.25], ["Ti", "8f", 0, 0.1312, 0.5737], ["O", "4c", 0, 0.7397, 0.25], ["O", "8f", 0, 0.0558, 0.1165], ["O", "8f", 0, 0.3128, 0.085]], "relaxed_in": "r²SCAN+U (U = 1.4 eV on Ti)", "starting_structure": "a calculated one from the Alexandria database"}, "values": {"sites": {"Al": {"Vzz_1e21_V_per_m2": 0.36, "asymmetry": 0.74, "Vzz_axis": "along a", "isotope": "27Al", "quadrupole_coupling_size_MHz": 1.26, "highest_NQR_line_MHz": 0.349}, "Ti": {"Vzz_1e21_V_per_m2": -4.08, "asymmetry": 0.6, "isotope": "49Ti", "quadrupole_coupling_size_MHz": 24.4, "highest_NQR_line_MHz": 5.03}, "O1": {"Vzz_1e21_V_per_m2": -0.78, "asymmetry": 0.65, "isotope": "17O", "quadrupole_coupling_size_MHz": 0.486, "highest_NQR_line_MHz": 0.136}, "O2": {"Vzz_1e21_V_per_m2": 1.39, "asymmetry": 0.32, "isotope": "17O", "quadrupole_coupling_size_MHz": 0.86, "highest_NQR_line_MHz": 0.253}, "O3": {"Vzz_1e21_V_per_m2": -2.07, "asymmetry": 0.16, "isotope": "17O", "quadrupole_coupling_size_MHz": 1.28, "highest_NQR_line_MHz": 0.383}}}, "ground_state": {"method": "r²SCAN+U", "program": "dft", "energy_above_hull_meV_per_atom": 34, "magnetic_order": "ferromagnetic", "kind_of_order_is_decided_in_this_method": false}, "notes_on_the_results": {"notes": ["By Löwdin's projections, Al's p orbital along the axis of Vzz holds 0.43 electrons, and the two across it 0.44 each on average. These counts move charge from anions to cations, so they compare only between sites with like neighbours, and to about 0.03 electron. So small an imbalance says little about the gradient.", "The remaining notes are on the crystal's structure and ground state.", "The magnetic order is undecided, since the lowest states are too close to rank with confidence.", "The electrons with a U may settle in several states, and this is the lowest that a search found in this cell."]}, "run_times": {"this_property": ["r²SCAN+U single point with electric field gradients (16 atoms, 240 k-points, spin-polarised): 21 s on 16 vCPUs (AMD EPYC).", "r²SCAN+U single point (16 atoms, 240 k-points, spin-polarised): 25 s on 16 vCPUs (Intel Xeon).", "Together these used 12 vCPU-minutes."]}}